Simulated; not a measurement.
{"film": "Rh", "face": "Rh(111)", "precursor": "Rh(CH2CHCH2)3", "co_reactants": ["O2"], "about": "A calculated cycle of thermal atomic layer deposition (ALD), in growth on one face of the film itself, so it says nothing of nucleation on another material. Its values are calculated, and use a measurement only where they say so. The precursor and the process may never have been tried, and volatility wasn't calculated. * marks an adsorbed species, (g) a gas and (s) a solid. Formulas show which atoms are joined, and no multiple bonds.", "caveat": "In rev-vdW-DF2's tests of this slab with Cl, CO and an adatom, a finer k-mesh than the energies' moved an energy of adsorption by up to 0.01 eV (0.6%), a wider cell (where the site was the same) by 0.04 eV (2.1%), and more held layers by 0.06 eV (3.0%), where the percentages are of those energies' mean size. The clean slab has no moment in rev-vdW-DF2, but r²SCAN+rVV10 has a magnetic state that is 3 meV an atom lower, which isn't used.", "series": ["Thermal ALD on Rh(111) with O2, in which the metal's precursor changes", "Thermal ALD on Rh(111) from Rh(CH2CHCH2)3, in which the co-reactant changes", "Thermal ALD from Rh(CH2CHCH2)3 and O2, in which the film or its face changes"], "conditions": "Rh(CH2CHCH2)3 at 10 Pa for 2 s, then O2 at 100 Pa for 10 s, each followed by 5 s in vacuum.", "method": {"slab": "The slab was cut from the crystal at rev-vdW-DF2's lattice (a = 3.811 Å), and is 6.6 Å thick, with its lowest 50% of atoms held.", "dft": "Plane-wave PAW DFT in our DFT code. Each adsorbed fragment and each step was calculated alone on a slab about 11 to 14 Å wide. Learned potentials proposed poses and paths, and rev-vdW-DF2 gave the structures and the adsorbates' harmonic vibrations. r²SCAN+rVV10, optB88-vdW and RPBE are single points on those. optB88-vdW is close kin to rev-vdW-DF2, so their agreement shows little. RPBE has no dispersion, and can leave a molecule unbound on those structures, which acts as a false barrier to its landing, so its kinetics means little for bulky precursors.", "network": "The steps were listed by rule: the loss of each ligand, the scissions of small fragments, chosen transfers of H and of ligands, and the ways to volatile products. A step outside that list may be faster. A metal complex or silane that any of our cycles doses is taken only in the pose in which it lands, even where a step makes it on the face. Some have a form that is lower by 0.2 to about 2 eV, so such a step can be far too slow. A larger ligand breaks down only by the one or two routes that a rough search with the learned potential PET-MAD found easiest, and takes H in one order. That choice matters: for one Ru precursor, adding other cycles' carbon fragments cut the growth 7 to 600 times, and the precursor's own deposition thousands of times.", "rates": "Harmonic transition-state theory, on the adsorbates' own modes less a saddle's lowest, with those under 50 cm⁻¹ raised to that, and ideal gases with their full entropy. There's no tunnelling, and equivalent paths count once. Diffusion and a molecule's landing in its adsorbed state are assumed to have no barrier. An atom joins or leaves a solid, with no barrier, as a bare adatom. On a flat face a lone one usually lies well above the solid, so the last ligand may leave more easily at a real step or island. A metal atom can also do so with one of the face's O, as at a kink, and in a further run with one halogen. Either can give etching, which may or may not be real. Where DFT's layers of a compound film's own elements, or of Al or Zn, gather into islands, atoms also pass straight between those and the solids, which can speed etching as well as growth, though a step's values are a lone adatom's. Other atoms first have to leave theirs.", "simulation": "Our own mean-field rate equations, with 15 sites a nm² and nothing fitted to measurements, ran from the clean face for up to 100 cycles. Residues can go on building up for thousands, so even a growth that isn't marked as still changing may later fall, or stop. By-products never return, one with a metal, Si or B but no C or H leaves no faster than its vapour pressure in that functional allows (where it isn't also a reactant, and the calculated solids and 100 Pa of O2 can make it up; RPBE's is often many powers of ten above the others', and can give false etching), and the face keeps its structure. In a cycle, residues stay on top and block the face, and a solid that their chemical potentials favour is only noted. The precursor was also run by itself, on the steps that all its cycles on this face share, and once more with its metal's carbides, nitrides, oxides and phosphides free to grow and one atomic layer of the film within reach. Any carbon of its own can also become graphite, with no barrier, in a third such run, and in no other. In those three its own O, and its N except on a nitride, are crowded as its other fragments are. No other solid has a surface of its own, so the model can miss the growth of an oxide that ends a real window. The cycles ended sooner only where they repeated exactly, or were very slow to integrate. Any others are marked as still changing if their deposit varied by over 5% plus 0.005 atoms a nm² in the last 30, unless they swing. A swing's mean can depend on the time steps. Bare foreign adatoms that are under 1e-20 a site name no solid, unless the face also holds islands of them, or bare carbon chains.", "crowding": "A fragment's binding weakens as in DFT's layers of it, or of one with the same two or more atoms other than H, and steeply beyond the densest, which a small cell can make too sharp for a large ligand. Any other, and NH3, is raised by the layer's spreading pressure times its van der Waals footprint, and if it's volatile by at most its binding. Any attraction in DFT's layers is left out, unless single atoms gather into islands. A gas with a calculated vapour pressure counts as volatile above 1e-4 Pa, a sharp switch that can itself start or stop the growth. Only this cycle's own layers lend their curves, so another cycle on this face may crowd the same fragment differently. A molecule that may lie on top of the layer takes almost no room, so one that evaporates slowly can pile up past a layer. A metal complex's saddle is raised as its reactants are, and any other by the mean of its two sides. There are no hydrogen bonds between unlike species, so NH3 and H2O are hindered too much. In 5678 of our rev-vdW-DF2 calculations of a fragment or a saddle in a layer of another, made after this rule was chosen, the mean rise was 0.52 eV, and 0.80 eV by this rule, whose mean error was 0.50 eV (77% of the rises' mean size). 40% of those layers were of O, CO, Cl or F, and 75% on pure metals. A full layer can jam, since a step's products need their whole size in it, which can give a false lack of growth. Growth can be very sensitive to those sizes: making one residue 7% smaller cut one cycle's a hundredfold, and giving fragments that differ only in H their own sizes, in place of one, moved some onsets by over 200 K, in several functionals alike. The model also assumes that H crowds only H, that bare metal atoms crowd only each other, that a co-reactant's own O, N, halogen, Si, B, Al or Zn species crowd only each other (but for O beside a halide or oxide precursor), and that all the rest crowd each other. In DFT's layers those groups do crowd each other. The assumption stands in for a real layer's defects and for reactions on top of it, so the groups' amounts can add up to more than a real face holds. One further run has a single group. Where a layer was calculated in two cells, and its lone fragment binds more strongly in the wider one than in the narrower, that gain is left out, as is any smaller repulsion."}, "checks_against_measurements": ["This model missed our pass mark against published processes (70% of each outcome right, and temperatures within 50 K, better than guessing their median and 75% in order). So did an earlier version, whose cases guided its changes. It ran at its own doses, on flat faces, and is fitted to no case, but wasn't built blind to any. Growth counted, self-limited or not, at any temperature that the paper tried, unless one foreign solid stayed favoured. The figures are rev-vdW-DF2's. Its new cases are too few for a pass. Of 6 processes that grew the metal, it grew it in 3, but all of those are just old cases with one more dose. In 6 that grew an oxide or a nitride, it grew no metal, but nothing else either. For 7 precursors, its temperatures of decomposition were a mean 219 K from the published ones (42% of the absolute temperature; +162 K with its sign), or 120 K (23%; +40 K) if their carbon can become graphite, against 85 K for guessing their median. Many of the published ones are only upper bounds, and one is disputed. On the old cases, which are no test of the changes, it grew the metal in 19 of the 24 that did (RPBE in 4, and rev-vdW-DF2 in 2 if every adsorbate crowds every other), and wrongly in 3 of the 11 that didn't. It was off by 78 K (16%; +58 K) in 18 lowest reported temperatures of growth, against 47 K for guessing, and by 267 K (50%; +255 K) in 8 of decomposition, or 126 K (24%; +37 K) with graphite, against 86 K. Temperatures outside 50 to 650 °C count as those ends, and without graphite 9 of the 15 precursors didn't decompose below 650 °C. Most of the processes that grew the metal burn the ligands of Ru, Rh or Ir, and none confirms the model's growth from a chloride, or of a silicide or an aluminide.", "Against the tabulated enthalpies of 26 whole reactions of 12 precursors (halides, carbonyls and RuO₄), for each molecule of precursor, the mean absolute error was 1.57 eV (47% of the mean size) in rev-vdW-DF2, 1.59 (47%) in r²SCAN+rVV10, 1.94 (57%) in optB88-vdW and 1.76 (52%) in RPBE. Every one was too far uphill in every method, so the methods' spread doesn't show this error. VASP repeated three of them in all but RPBE, and was a further 0.05 to 0.36 eV uphill (2% to 13% of the error). In rev-vdW-DF2, 93 differences between them of over 0.3 eV (5.1 on average) were 15% off, and 95% had the right sign. So rev-vdW-DF2 missed our pass mark (0.5 eV and 15%). For 3 that burn two precursors' ligands, the mean absolute error was 5.53 eV (8.9% of the mean size) in rev-vdW-DF2, 4.46 (7.1%) in r²SCAN+rVV10, 5.67 (9.1%) in optB88-vdW and 4.88 (7.8%) in RPBE. So rev-vdW-DF2 missed our pass mark (the same).", "Against 15 barriers of small molecules on Ru, Rh, Ir and NiAl, derived from measurements (three are those of functionals that match molecular beams, one of them RPBE), the mean absolute error was 0.41 eV (46% of the mean size) in rev-vdW-DF2, 0.50 (55%) in r²SCAN+rVV10, 0.35 (39%) in optB88-vdW and 0.16 (18%) in RPBE. On average rev-vdW-DF2 put the 7 from the gas 0.56 eV (77%) too low, the 5 splittings on the surface 0.29 eV (31%) too low and the 3 recombinations 0.28 eV (22%) too high. In rev-vdW-DF2, 29 differences between them of over 0.2 eV (0.87 on average) were 58% off, and 86% had the right sign. So rev-vdW-DF2 missed our pass mark (0.2 eV and 25%, with differences under 50% off and 85% right in sign). RPBE met it. Trends between faces are barely tested. No measured case had a halogen, a precursor or a large ligand, or was on Mo or a silicide.", "Against 9 binding energies of H, O and small molecules on Ru, Rh and Ir, derived from measurements, the mean absolute error was 0.33 eV (29% of the mean size) in rev-vdW-DF2, 0.49 (43%) in r²SCAN+rVV10, 0.33 (29%) in optB88-vdW and 0.29 (25%) in RPBE. In rev-vdW-DF2, all of them were too strong. RPBE's error is mostly that of NH₃ and two alkanes, which it binds too weakly or not at all. In rev-vdW-DF2, 7 differences between them of over 0.2 eV (0.61 on average) were 25% off, and 100% had the right sign. So rev-vdW-DF2 missed our pass mark (0.2 eV and 25%, with differences under 50% off and 85% right in sign). Trends between faces are barely tested. No measured case had a halogen, a precursor or a large ligand, or was on Mo or a compound."], "this_network": {"fragments": 59, "steps": {"with a saddle": 117, "with an estimated top": 3, "left out for want of a value": 1}, "layers": 11, "left_out": ["CH2* + O* → CH* + OH*"]}, "how_steps_are_given": "Each functional's list is the reaction energy and the barrier (electronic, in eV), and log10 of the rate constant per second at 200, 300 and 400 °C. All are for the bare face, and count from reactants that lie apart, so crowding changes them. A rate is the constant times each reactant's coverage, and a landing's is for one site at its dose's pressure. The bonds and the prefactor are rev-vdW-DF2's, and the prefactor goes with the electronic barrier at 300 °C. The lists of fastest steps rank only scissions, chosen transfers and desorption, and not additions or most other reverse steps, which may be faster.", "cycle": {"simulation": "rev-vdW-DF2's at 300 °C", "outcome": "self-limited growth", "its last cycle's balance for each Rh atom, to two figures, without traces but with side reactions, which an endless supply of gas can make huge": "Rh(CH2CHCH2)3(g) + 11 O2(g) → Rh(s) + 8.2 CO2(g) + 0.69 CO(g) + 2.5 H2(g) + 5 H2O(g)", "route": "One closed route along that cycle's net flows, for one unit of Rh. Others run beside it, so its net reaction needn't be the balance.", "net": {"reaction": "Rh(CH2CHCH2)3(g) + 51/4 O2(g) → Rh(s) + 9 CO2(g) + 15/2 H2O(g)", "electronic energy, and free energy at 200, 300 and 400 °C with each gas at 1 bar, in eV": {"rev-vdW-DF2": [-54.43, -55.64, -55.97, -56.3], "r²SCAN+rVV10": [-53.91, -55.12, -55.45, -55.78], "optB88-vdW": [-54.33, -55.54, -55.87, -56.2], "RPBE": [-53.53, -54.73, -55.06, -55.39]}, "agreement": "The functionals agree on the sign at 300 °C, where they differ by up to 0.91 eV, or 2% of its mean size.", "by_other_methods": {"about": "Enthalpy at 298 K, partly from measurement. The gases and the solid's free atoms are in each method, in Gaussians, with rev-vdW-DF2's vibrations. The atoms condense by their elements' measured enthalpies of sublimation (CRC Handbook, 2000), and a compound forms from its elements in rev-vdW-DF2. It has no spin–orbit coupling, whose lowering of a heavy atom would put deposition further downhill. No rate or simulation uses it. Against the tabulated enthalpies of 12 reductions of gaseous halides and oxides by H₂, the mean absolute error was 0.46 eV (20% of the mean size) in ωB97M-V, 0.55 (23%) in ωB97M(2) and 0.35 (15%) in CCSD(T). So ωB97M-V missed our pass mark (0.5 eV and 15%). On the 26 reactions by which the slabs' methods were checked, the mean absolute error was 0.72 eV (21% of the mean size) in ωB97M-V, 0.85 (25%) in ωB97M(2) and 0.32 (9.4%) in CCSD(T). On the 3 that burn ligands, the mean absolute error was 1.68 eV (2.7% of the mean size) in ωB97M-V, 1.68 (2.7%) in ωB97M(2) and 0.32 (2.1%) in CCSD(T) (on the 1 that gave a value). No scored case had Rh or Ir.", "enthalpy_at_25_°C_eV": {"CCSD(T)": -57.81, "ωB97M-V": -57.28, "ωB97M(2)": -56.8}}}, "doses": [{"dose": "Rh(CH2CHCH2)3", "sum": "Rh(CH2CHCH2)3(g) + 6 O* → Rh(s) + 3 CCHC* + 6 H2O(g)", "steps": [{"step": "Rh(CH2CHCH2)3(g) → Rh(CH2CHCH2)3*", "rev-vdW-DF2": [-2.86, 0.0, 3.7, 3.7, 3.7], "r²SCAN+rVV10": [-3.39, 0.0, 3.7, 3.7, 3.7], "optB88-vdW": [-2.84, 0.0, 3.7, 3.7, 3.7], "RPBE": [-0.22, 0.0, 0.7, 0.2, -0.1]}, {"step": "Rh(CH2CHCH2)3* → Rh(CH2CHCH2)2* + CH2CHCH2*", "rev-vdW-DF2": [-0.93, 0.0, 13.0, 13.1, 13.1], "r²SCAN+rVV10": [-1.04, 0.0, 13.0, 13.1, 13.1], "optB88-vdW": [-0.96, 0.02, 13.0, 13.1, 13.1], "RPBE": [-1.23, 0.0, 13.0, 13.1, 13.1], "bonds_at_the_saddle": "Rh–C 2.63 Å", "log10_prefactor": 13.1}, {"step": "Rh(CH2CHCH2)2* → Rh(CH2CHCH2)(CH2CHCH)* + H*", "rev-vdW-DF2": [-0.5, 0.34, 9.9, 10.4, 10.7], "r²SCAN+rVV10": [-0.62, 0.27, 10.7, 11.0, 11.3], "optB88-vdW": [-0.41, 0.45, 8.8, 9.4, 9.9], "RPBE": [-0.34, 0.49, 8.4, 9.1, 9.6], "bonds_at_the_saddle": "C–H 1.39 Å", "log10_prefactor": 13.4}, {"step": "Rh(CH2CHCH2)(CH2CHCH)* → Rh(CH2CHCH2)* + CH2CHCH*", "rev-vdW-DF2": [0.38, 0.4, 9.1, 9.8, 10.4], "r²SCAN+rVV10": [0.45, 0.46, 8.5, 9.4, 10.0], "optB88-vdW": [0.4, 0.43, 8.8, 9.6, 10.2], "RPBE": [0.1, 0.2, 11.3, 11.6, 11.9], "bonds_at_the_saddle": "Rh–C 3.12 Å", "log10_prefactor": 13.4}, {"step": "Rh(CH2CHCH2)* → Rh* + CH2CHCH2*", "rev-vdW-DF2": [0.16, 0.38, 8.5, 9.1, 9.5], "r²SCAN+rVV10": [0.1, 0.34, 9.0, 9.5, 9.8], "optB88-vdW": [0.17, 0.41, 8.1, 8.8, 9.2], "RPBE": [0.56, 0.82, 3.8, 5.2, 6.2], "bonds_at_the_saddle": "Rh–C 2.18 Å", "log10_prefactor": 12.4}, {"step": "CH2CHCH2* → CH2CHCH* + H*", "times": "2", "rev-vdW-DF2": [0.06, 0.53, 8.2, 9.0, 9.5], "r²SCAN+rVV10": [0.0, 0.5, 8.6, 9.3, 9.8], "optB88-vdW": [0.17, 0.66, 6.9, 7.9, 8.6], "RPBE": [0.19, 0.68, 6.7, 7.7, 8.4], "bonds_at_the_saddle": "C–H 1.60 Å", "log10_prefactor": 13.7}, {"step": "CH2CHCH* → CH2CHC* + H*", "times": "3", "rev-vdW-DF2": [-0.22, 0.32, 10.7, 11.1, 11.4], "r²SCAN+rVV10": [-0.28, 0.3, 10.9, 11.3, 11.5], "optB88-vdW": [-0.15, 0.4, 9.9, 10.4, 10.8], "RPBE": [-0.17, 0.38, 10.1, 10.6, 11.0], "bonds_at_the_saddle": "C–H 1.57 Å", "log10_prefactor": 13.9}, {"step": "CH2CHC* → CHCHC* + H*", "times": "3", "rev-vdW-DF2": [0.02, 0.55, 8.4, 9.2, 9.8], "r²SCAN+rVV10": [-0.09, 0.49, 9.1, 9.8, 10.3], "optB88-vdW": [0.13, 0.66, 7.2, 8.2, 9.0], "RPBE": [0.15, 0.68, 7.0, 8.1, 8.9], "bonds_at_the_saddle": "C–H 1.58 Å", "log10_prefactor": 14.1}, {"step": "CHCHC* → CCHC* + H*", "times": "3", "rev-vdW-DF2": [0.23, 0.75, 6.4, 7.6, 8.4], "r²SCAN+rVV10": [0.19, 0.75, 6.4, 7.6, 8.4], "optB88-vdW": [0.32, 0.84, 5.5, 6.8, 7.8], "RPBE": [0.29, 0.81, 5.8, 7.1, 8.0], "bonds_at_the_saddle": "C–H 1.63 Å", "log10_prefactor": 14.2}, {"step": "Rh* → Rh(s)", "reaction_energy_eV": {"rev-vdW-DF2": -1.55, "r²SCAN+rVV10": -1.62, "optB88-vdW": -1.47, "RPBE": -1.36}}, {"step": "H* + O* → OH*", "times": "12", "rev-vdW-DF2": [0.29, 1.29, 0.6, 2.9, 4.5], "r²SCAN+rVV10": [0.29, 1.4, -0.6, 1.9, 3.7], "optB88-vdW": [0.25, 1.3, 0.4, 2.8, 4.4], "RPBE": [0.3, 1.27, 0.8, 3.1, 4.7], "bonds_at_the_saddle": "O–H 1.36 Å", "log10_prefactor": 14.2}, {"step": "2 OH* → H2O* + O*", "times": "6", "rev-vdW-DF2": [-0.26, 0.11, 12.1, 12.2, 12.2], "r²SCAN+rVV10": [-0.11, 0.26, 10.5, 10.9, 11.1], "optB88-vdW": [-0.26, 0.11, 12.1, 12.2, 12.2], "RPBE": [-0.53, 0.0, 13.0, 13.1, 13.1], "bonds_at_the_saddle": "O–H 1.32 Å, H–O 1.14 Å", "log10_prefactor": 13.2}, {"step": "H2O* → H2O(g)", "times": "6", "rev-vdW-DF2": [0.5, 0.5, 10.1, 10.8, 11.3], "r²SCAN+rVV10": [0.64, 0.64, 8.6, 9.6, 10.2], "optB88-vdW": [0.51, 0.51, 10.0, 10.7, 11.2], "RPBE": [0.08, 0.08, 13.0, 13.1, 13.1], "log10_prefactor": 15.2}]}, {"dose": "O2", "sum": "3 CCHC* + 51/4 O2(g) → 9 CO2(g) + 3/2 H2O(g) + 6 O*", "steps": [{"step": "CCHC* → CHC* + C*", "times": "3", "rev-vdW-DF2": [-0.02, 1.13, 2.1, 4.2, 5.6], "r²SCAN+rVV10": [-0.18, 1.13, 2.2, 4.2, 5.6], "optB88-vdW": [0.04, 1.13, 2.2, 4.2, 5.6], "RPBE": [0.07, 1.18, 1.6, 3.7, 5.2], "bonds_at_the_saddle": "C–C 2.15 Å", "log10_prefactor": 14.1}, {"step": "O2(g) → O2*", "times": "51/4", "rev-vdW-DF2": [-1.7, 0.0, 5.2, 5.1, 5.1], "r²SCAN+rVV10": [-1.71, 0.0, 5.2, 5.1, 5.1], "optB88-vdW": [-1.73, 0.0, 5.2, 5.1, 5.1], "RPBE": [-0.92, 0.0, 5.2, 5.1, 5.1]}, {"step": "O2* → 2 O*", "times": "51/4", "rev-vdW-DF2": [-2.72, 0.09, 12.3, 12.4, 12.5], "r²SCAN+rVV10": [-2.93, 0.15, 11.6, 11.9, 12.0], "optB88-vdW": [-2.72, 0.08, 12.4, 12.5, 12.6], "RPBE": [-2.58, 0.11, 12.0, 12.2, 12.3], "bonds_at_the_saddle": "O–O 1.65 Å", "log10_prefactor": 13.2}, {"step": "CHC* + O* → CHCO*", "times": "3", "rev-vdW-DF2": [-0.22, 1.61, -4.2, -1.2, 0.9], "r²SCAN+rVV10": [-0.03, 1.78, -6.0, -2.7, -0.3], "optB88-vdW": [-0.32, 1.57, -3.7, -0.8, 1.3], "RPBE": [-0.56, 1.57, -3.8, -0.9, 1.2], "bonds_at_the_saddle": "C–O 1.90 Å", "log10_prefactor": 13.0}, {"step": "CHCO* → CO* + CH*", "times": "3", "rev-vdW-DF2": [-1.19, 0.24, 11.0, 11.4, 11.7], "r²SCAN+rVV10": [-1.33, 0.2, 11.4, 11.8, 12.0], "optB88-vdW": [-1.13, 0.32, 10.1, 10.7, 11.0], "RPBE": [-1.11, 0.31, 10.2, 10.8, 11.1], "bonds_at_the_saddle": "C–C 1.59 Å", "log10_prefactor": 13.5}, {"step": "CH* + O* → HCO*", "times": "3", "rev-vdW-DF2": [0.4, 1.68, -4.6, -1.5, 0.7], "r²SCAN+rVV10": [0.52, 1.84, -6.3, -2.9, -0.4], "optB88-vdW": [0.36, 1.69, -4.6, -1.5, 0.7], "RPBE": [0.28, 1.66, -4.4, -1.3, 0.9], "bonds_at_the_saddle": "C–O 1.81 Å", "log10_prefactor": 13.3}, {"step": "HCO* → CO* + H*", "times": "3", "rev-vdW-DF2": [-1.08, 0.34, 10.3, 10.8, 11.2], "r²SCAN+rVV10": [-1.15, 0.31, 10.7, 11.2, 11.5], "optB88-vdW": [-1.01, 0.39, 9.8, 10.4, 10.9], "RPBE": [-1.15, 0.35, 10.2, 10.8, 11.2], "bonds_at_the_saddle": "C–H 1.19 Å", "log10_prefactor": 13.9}, {"step": "C* + O* → CO*", "times": "3", "rev-vdW-DF2": [-0.96, 1.84, -6.1, -2.7, -0.3], "r²SCAN+rVV10": [-0.79, 2.03, -8.2, -4.4, -1.8], "optB88-vdW": [-1.0, 1.84, -6.1, -2.7, -0.3], "RPBE": [-1.24, 1.8, -5.7, -2.4, 0.0], "bonds_at_the_saddle": "C–O 1.86 Å", "log10_prefactor": 13.5}, {"step": "CO* + O* → CO2*", "times": "9", "rev-vdW-DF2": [0.95, 1.43, -2.1, 0.6, 2.5], "r²SCAN+rVV10": [1.12, 1.54, -3.2, -0.3, 1.7], "optB88-vdW": [0.86, 1.39, -1.6, 1.0, 2.9], "RPBE": [0.38, 1.36, -1.2, 1.3, 3.1], "bonds_at_the_saddle": "O–C 1.78 Å", "log10_prefactor": 13.2}, {"step": "CO2* → CO2(g)", "times": "9", "rev-vdW-DF2": [0.17, 0.17, 12.3, 12.4, 12.5], "r²SCAN+rVV10": [0.27, 0.27, 11.3, 11.6, 11.8], "optB88-vdW": [0.23, 0.23, 11.7, 11.9, 12.1], "RPBE": [-0.11, 0.0, 13.0, 13.1, 13.1], "log10_prefactor": 14.0}, {"step": "H* + O* → OH*", "times": "3", "values": "as above"}, {"step": "2 OH* → H2O* + O*", "times": "3/2", "values": "as above"}, {"step": "H2O* → H2O(g)", "times": "3/2", "values": "as above"}]}]}, "competing_reactions": {"fastest_steps_of_each_reactant_and_ligand": {"Rh(CH2CHCH2)3*": [{"step": "Rh(CH2CHCH2)3* → Rh(CH2CHCH2)2* + CH2CHCH2*", "values": "as above"}, {"step": "Rh(CH2CHCH2)3* → Rh(CH2CHCH2)2(CH2CHCH)* + H*", "rev-vdW-DF2": [-0.78, 0.2, 11.9, 12.2, 12.3], "r²SCAN+rVV10": [-0.87, 0.2, 11.9, 12.1, 12.3], "optB88-vdW": [-0.7, 0.23, 11.5, 11.8, 12.0], "RPBE": [-0.73, 0.22, 11.7, 12.0, 12.2], "bonds_at_the_saddle": "C–H 1.56 Å", "log10_prefactor": 13.9}, {"step": "Rh(CH2CHCH2)3* + H* → Rh(CH2CHCH2)2* + CH3CHCH2*", "note": "Its top isn't a converged saddle, but is held where a learned potential's was.", "rev-vdW-DF2": [-0.54, 0.28, 11.2, 11.8, 12.2], "r²SCAN+rVV10": [-0.57, 0.31, 10.8, 11.5, 12.0], "optB88-vdW": [-0.65, 0.24, 11.6, 12.2, 12.6], "RPBE": [-1.05, 0.05, 13.0, 13.1, 13.1], "log10_prefactor": 14.3}, {"step": "Rh(CH2CHCH2)3* → Rh(CH2CHCH2)3(g)", "rev-vdW-DF2": [2.86, 2.86, -12.1, -6.6, -2.8], "r²SCAN+rVV10": [3.39, 3.39, -17.6, -11.2, -6.8], "optB88-vdW": [2.84, 2.84, -11.9, -6.5, -2.7], "RPBE": [0.22, 0.22, 13.0, 13.1, 13.1], "log10_prefactor": 18.5}], "O2*": [{"step": "O2* → 2 O*", "values": "as above"}, {"step": "O2* → O2(g)", "rev-vdW-DF2": [1.7, 1.7, -1.0, 2.1, 4.2], "r²SCAN+rVV10": [1.71, 1.71, -1.1, 2.0, 4.1], "optB88-vdW": [1.73, 1.73, -1.3, 1.8, 3.9], "RPBE": [0.92, 0.92, 7.3, 8.9, 10.0], "log10_prefactor": 17.0}], "CH2CHCH2*": [{"step": "CH2CHCH2* → CH2CHCH* + H*", "values": "as above"}, {"step": "CH2CHCH2* + O* → CH2CHCH* + OH*", "rev-vdW-DF2": [0.35, 1.48, -1.2, 1.3, 3.0], "r²SCAN+rVV10": [0.28, 1.54, -1.8, 0.8, 2.6], "optB88-vdW": [0.43, 1.61, -2.6, 0.1, 2.0], "RPBE": [0.49, 1.65, -3.0, -0.2, 1.7], "bonds_at_the_saddle": "C–H 1.45 Å, H–O 1.30 Å", "log10_prefactor": 14.3}]}, "the_precursor_alone": {"about": "One dose and purge of the precursor on the clean face at 400 °C, in rev-vdW-DF2's simulation.", "gases_given_off_less_taken_up_per_nm2": {"H2(g)": 9.4, "C2H2(g)": 1.9, "Rh(CH2CHCH2)3(g)": -1.7}, "left_on_each_nm2": {"CCHC*": 3.6, "C2*": 0.53, "C*": 0.11}, "one_of_its_routes": "Rh(CH2CHCH2)3(g) → Rh(s) + 3 CCHC* + 6 H2(g)", "steps": [{"step": "Rh(CH2CHCH2)3(g) → Rh(CH2CHCH2)3*", "values": "as above"}, {"step": "Rh(CH2CHCH2)3* → Rh(CH2CHCH2)2* + CH2CHCH2*", "values": "as above"}, {"step": "Rh(CH2CHCH2)2* → Rh(CH2CHCH2)(CH2CHCH)* + H*", "values": "as above"}, {"step": "Rh(CH2CHCH2)(CH2CHCH)* → Rh(CH2CHCH2)* + CH2CHCH*", "values": "as above"}, {"step": "Rh(CH2CHCH2)* → Rh* + CH2CHCH2*", "values": "as above"}, {"step": "CH2CHCH2* → CH2CHCH* + H*", "times": "2", "values": "as above"}, {"step": "CH2CHCH* → CH2CHC* + H*", "times": "3", "values": "as above"}, {"step": "CH2CHC* → CHCHC* + H*", "times": "3", "values": "as above"}, {"step": "CHCHC* → CCHC* + H*", "times": "3", "values": "as above"}, {"step": "2 H* → H2*, with no saddle by assumption", "times": "6", "note": "Many starts of H2* fell apart as they relaxed on the learned potential PET-MAD, so the simulation lets it split and rejoin with no saddle, beside any path that has one. DFT didn't test that.", "reaction_energy_eV": {"rev-vdW-DF2": 0.57, "r²SCAN+rVV10": 0.62, "optB88-vdW": 0.53, "RPBE": 0.53}}, {"step": "H2* → H2(g)", "times": "6", "rev-vdW-DF2": [0.47, 0.47, 9.4, 10.2, 10.7], "r²SCAN+rVV10": [0.65, 0.65, 7.4, 8.6, 9.3], "optB88-vdW": [0.39, 0.39, 10.3, 10.9, 11.3], "RPBE": [0.22, 0.22, 12.0, 12.3, 12.6], "log10_prefactor": 14.3}, {"step": "Rh* → Rh(s)", "values": "as above"}]}, "by_thermodynamics": {"about": "Each reactant's most favourable overall reaction by itself or with the film, whatever its rate, among the calculated solids and this network's gases, by rev-vdW-DF2's free energy at 300 °C.", "Rh(CH2CHCH2)3": {"reaction": "Rh(CH2CHCH2)3(g) → Rh(s) + 21/4 C(s) + 15/4 CH4(g)", "electronic energy, and free energy at 200, 300 and 400 °C with each gas at 1 bar, in eV": {"rev-vdW-DF2": [-5.27, -6.95, -7.27, -7.58], "r²SCAN+rVV10": [-5.4, -7.09, -7.41, -7.71], "optB88-vdW": [-5.31, -6.99, -7.31, -7.62], "RPBE": [-4.77, -6.46, -6.78, -7.08]}, "agreement": "The functionals agree on the sign at 300 °C, where they differ by up to 0.63 eV, or 9% of its mean size."}, "O2": {"reaction": "Rh(s) + O2(g) → RhO2(s)", "electronic energy, and free energy at 200, 300 and 400 °C with each gas at 1 bar, in eV": {"rev-vdW-DF2": [-2.83, -1.84, -1.65, -1.45], "r²SCAN+rVV10": [-3.03, -2.04, -1.85, -1.66], "optB88-vdW": [-3.05, -2.07, -1.87, -1.68], "RPBE": [-1.83, -0.85, -0.65, -0.46]}, "agreement": "The functionals agree on the sign at 300 °C, where they differ by up to 1.22 eV, or 81% of its mean size."}}, "decomposition_in_the_gas": {"method": "Single points in Gaussian bases in our DFT code, on PBE0-D3(BJ) structures, for the single steps that a search with the learned potential OrbMol-v2 found likeliest. Saddles have transition-state theory's rates, and bonds that break without one a ceiling, from rejoining at every collision. The rates are for 10 Pa of the vapour in 100 Pa of N2, and are forward ones alone, so less is lost where the products rejoin. Surfaces, chains and routes of several steps aren't counted, and can be far faster. Against 5 measured rates of silanes' and aluminium alkyls' eliminations at high pressure, the rates were off by a mean factor of 18.1 in ωB97M-V, 19.8 in PBE0-D3(BJ) and 86.0 in r²SCAN-D4. As free-energy barriers, in ωB97M-V, 8 differences between them of over 0.2 eV (0.68 on average) were 29% off, and 100% had the right sign. So ωB97M-V missed our pass mark (tenfold, with differences under 50% off and 85% right in sign). No transition metal's rate was checked, nor the slowing at low pressure. These rates aren't in the simulation.", "Rh(CH2CHCH2)3": {"fastest_at_400_°C": "Rh(CH2CHCH2)3 → Rh(CH2CHCH2)2 + CH2CHCH2", "doubts": ["Some of these results are doubtful; see the notes after them."], "log10 of a ceiling on the calculated channels' forward rate per second at 200, 300 and 400 °C": {"ωB97M-V": [-1.8, 1.6, 3.9], "PBE0-D3(BJ)": [-2.3, 1.6, 4.2], "r²SCAN-D4": [-3.0, 1.0, 3.7], "ωB97M(2)": [-7.4, -2.7, 0.6], "CCSD(T)": [-5.3, -1.0, 2.1]}, "notes_on_the_results": {"doubts": ["The total lacks Rh(CH2CHCH2)3 → RhH(CH2CHCH2)2 + CH2CCH2, which has no rate but may be faster.", "ωB97M-V's energy of Rh(CH2CHCH2)3 → Rh(CH2CHCH2)2 + CH2CHCH2 is 34 kJ/mol below CCSD(T)'s 261 (both electronic), so the main value is unsure.", "The energy of Rh(CH2CHCH2)3 → Rh(CH2CHCH2)2 + CH2CHCH2 by ωB97M(2) lies 51 kJ/mol outside the other functionals' 221 to 227 (all electronic). Either side may be wrong."]}}, "O2": {"fastest_at_400_°C": "O2 → 2 O", "log10 of a ceiling on the calculated channels' forward rate per second at 200, 300 and 400 °C": {"ωB97M-V": [-48.3, -38.7, -32.0], "PBE0-D3(BJ)": [-49.1, -39.4, -32.5], "r²SCAN-D4": [-51.4, -41.2, -34.1], "ωB97M(2)": [-47.9, -38.4, -31.7], "CCSD(T)": [-45.8, -36.6, -30.2]}}}}, "simulated_growth": {"about": "Simulated every 25 °C. Growth is the metal's atoms a nm² in the last cycle, and counts from 0.15. It's unlimited, as in chemical vapour deposition, if it's over 30 or if a dose of the precursor by itself still deposits over a quarter as much after 200 to 1,900 s of it, on the shared steps, which lack any traps or routes that this cycle's add. That deposit may then still be changing, by tenfold or more. What one reactant deposits otherwise is named at about that share, and etching is a net loss of the metal. Such rates assume an endless supply of gas. Self-limited growth needn't be saturated, since the cycle may clear the residues that stop a reactant by itself. A window is where growth is self-limited, the metal's share of the deposit is within 9 at.% of the film's, the precursor doesn't go on depositing with its residues, and no foreign solid is named. One is named only if it's favoured at the end of every dose (in unlimited growth, of the precursor's), among the elements and the incomplete set of compounds, nearly all binary, that were calculated. The face also has to hold over one atom a nm² of each of its foreign elements, even if only in whole ligands, so a solid may be favoured within a window too. Of several, the one that gains most for each of its atoms is named, though another may be more stable. Where the cycles swing, and no solid passes that test in all of them, one that passes it in over half of them is named. Wherever growth passed those tests as self-limited, up to five cycles were also run with the precursor's dose 100 times as long, and likewise with that of any co-reactant with Al or Zn. The precursor's part of a deposit is its metal, and that co-reactant's is all the rest. Unless that part was then under 4.5 atoms a nm², or under 7.5 times the usual growth, whole runs followed with the dose 10 and 100 times as long, and one that swings gives its mean. A rise from one length to the next is steep if each usual dose's length adds over 0.15 atoms a nm², and over a quarter of the usual growth. Growth doesn't count as self-limited where that part passes 45 atoms a nm² (80 for the precursor on a metal, with a co-reactant of Si or B, or with one of Al or Zn where the precursor alone deposits under 0.15) with or after a steep rise, even if it then levels off. Where the hundredfold dose gave under 45, but over 13.5 and over 22.5 times the usual growth, a dose 1,000 times as long was run too, which counts only if its own rise is steep. All those runs start from the clean face, which a longer dose can poison sooner, so a rise can be missed. The amounts are given up to 400 °C, and not for the further runs. All four functionals put every checked deposition from a halide, a carbonyl or RuO4 too far uphill, by about half of its enthalpy's mean size, so a lack of growth, or etching, may be false even where they agree.", "doubt": "As the precursor lands, a ligand already lets go of much of its hold on the metal, so its binding includes that, and its first barriers aren't those of the whole molecule. Whether a search finds such a form is partly chance, and can make similar precursors' binding differ by over 2 eV. The precursor's carbon has no sink in the model's main runs, so any that stays shuts the face, and limits the growth by assumption. A lack of deposition by the precursor alone, or a window's upper end, is therefore no sign that it's stable. In the other limit, if its carbon can also become graphite with no barrier, which may be too easy, the precursor alone first goes on depositing at 175 °C in rev-vdW-DF2. Only bare C atoms and chains become graphite, so any other fragments can jam the face, and delay that by over 100 K. RhO2 leaves as fast as its vapour pressure in the model allows at 350 to 400 °C in RPBE. That rate is an upper bound, and the pressure can be several powers of ten off, so any etching, onset or end of growth there is unsure. Up to 400 °C the film is etched as RhO2 in only some functionals (400 °C in RPBE), so that may be their error. At 400 °C that gas's vapour pressure is about 1e-16 Pa in rev-vdW-DF2, 1e-21 Pa in r²SCAN+rVV10, 1e-17 Pa in optB88-vdW and 1e-4 Pa in RPBE. Whether rev-vdW-DF2 has a window rests on which adsorbates are assumed to crowd each other.", "rev-vdW-DF2": {"outcomes": {"50 to 150 °C": "no growth of Rh, with solid C favoured", "175 to 400 °C": "self-limited growth", "425 to 650 °C": "unlimited growth, with solid C favoured"}, "°C": [100, 150, 200, 250, 300, 350, 400], "Rh in a cycle": [0, 0, 1.3, 1.4, 1.6, 1.9, 2.6], "Rh from the precursor alone, with no sink for its carbon": [0, 0, 0, 0, 0.0053, 0.045, 0.34], "Rh from the precursor alone, if its residues can form solids, and its carbon graphite, with no barrier": [0, 0, 1.4, 2.3, 20, 260, 140000], "atoms a nm² in a cycle with longer doses of Rh(CH2CHCH2)3": {"375 °C": {"times as long": [1, 10, 100], "Rh": [2.2, 3.8, 18]}, "400 °C": {"times as long": [1, 10, 100], "Rh": [2.6, 6.1, 41]}}, "C left in broken ligands by its first dose": [12, 12, 12, 12, 12, 12, 12], "at_150_°C_where_the_cycles_give_no_growth": {"left_on_each_nm2": {"O*": 14, "CCHC*": 3.7, "RhO(CH2CHCH2)*": 0.22}, "most_limiting_step": "CCHC* → CHC* + C*, in the dose and purge of O2. Its barrier on the bare face is 1.13 eV. Made ten times faster both ways, it raises the growth a few cycles later from 6.9e-06 to 1.3, the most of 30 tried that pile up no residue. Over the last 20 of 200 more cycles the mean growth is 1.3 with that haste, and 1.6e-05 without."}}, "r²SCAN+rVV10": {"outcomes": {"50 to 150 °C": "no growth of Rh, with solid C favoured", "175 to 200 °C": "self-limited growth, with solid C favoured", "225 to 450 °C": "self-limited growth", "475 to 650 °C": "unlimited growth, with solid C favoured"}, "°C": [100, 150, 200, 250, 300, 350, 400], "Rh in a cycle": [0, 0, 1.2, 1.4, 1.5, 1.6, 2.0], "Rh from the precursor alone, with no sink for its carbon": [0, 0, 0, 0, 0, 0.01, 0.074], "Rh from the precursor alone, if its residues can form solids, and its carbon graphite, with no barrier": [0, 0, 1.4, 1.6, 7.0, 75, 140000], "C left in broken ligands by its first dose": [12, 12, 12, 12, 12, 12, 12], "at_150_°C_where_the_cycles_give_no_growth": {"left_on_each_nm2": {"O*": 14, "CCHC*": 4.0}, "most_limiting_step": "CCHC* → CHC* + C*, in the dose and purge of O2. Its barrier on the bare face is 1.13 eV. Made ten times faster both ways, it raises the growth a few cycles later from 8.6e-06 to 0.00012, the most of 31 tried that pile up no residue. Over the last 20 of 200 more cycles the mean growth is 0.00048 with that haste, and 2.2e-05 without."}}, "optB88-vdW": {"outcomes": {"50 to 175 °C": "no growth of Rh, with solid C favoured", "200 to 300 °C": "self-limited growth", "325 to 650 °C": "unlimited growth, with solid C favoured"}, "°C": [100, 150, 200, 250, 300, 350, 400], "Rh in a cycle": [0, 0, 1.4, 1.6, 2.2, 4.5, 7.8], "Rh from the precursor alone, with no sink for its carbon": [0, 0, 0, 0.029, 0.4, 2.7, 5.5], "Rh from the precursor alone, if its residues can form solids, and its carbon graphite, with no barrier": [0, 0.0058, 1.4, 3.6, 43, 470, 140000], "atoms a nm² in a cycle with longer doses of Rh(CH2CHCH2)3": {"275 °C": {"times as long": [1, 10, 100], "Rh": [1.8, 2.9, 14]}, "300 °C": {"times as long": [1, 10, 100], "Rh": [2.2, 5.9, 43]}}, "earlier_cycles_that_did_grow_where_the_last_doesn't,_if_ten_or_more": {"150 °C": 11}, "C left in broken ligands by its first dose": [12, 12, 12, 12, 12, 12, 12], "at_175_°C_where_the_cycles_give_no_growth": {"left_on_each_nm2": {"O*": 14, "RhO(CH2CHCH2)*": 3.2}, "most_limiting_step": "Rh(CH2CHCH2)* → Rh* + CH2CHCH2*, in the dose and purge of O2. Its barrier on the bare face is 0.41 eV. Made ten times faster both ways, it raises the growth a few cycles later from 2.8e-05 to 0.00028, the most of 26 tried that pile up no residue. Over the last 20 of 200 more cycles the mean growth is 0.00015 with that haste, and 5e-06 without. It makes a bare adatom, which real growth may not need."}}, "RPBE": {"outcomes": {"50 to 150 °C": "no growth of Rh, with solid C favoured", "175 to 200 °C": "self-limited growth, with solid C favoured", "225 to 375 °C": "self-limited growth", "400 to 650 °C": "etching"}, "°C": [100, 150, 200, 250, 300, 350, 400], "Rh in a cycle": [0, 0.035, 0.35, 0.51, 0.51, 0.52, -0.79], "Rh from the precursor alone, with no sink for its carbon": [0, 0, 0, 0, 0, 0.011, 0.046], "Rh from the precursor alone, if its residues can form solids, and its carbon graphite, with no barrier": [0, 1.1, 20, 34, 22, 16, 11], "C left in broken ligands by its first dose": [9.2, 7.8, 5.4, 4.3, 4.0, 3.9, 3.8], "at_150_°C_where_the_cycles_give_no_growth": {"left_on_each_nm2": {"O*": 8.0, "CCHC*": 2.2, "CH*": 1.1, "C*": 0.25}, "most_limiting_step": "CH* + O* → HCO*, in the dose and purge of O2. Its barrier on the bare face is 1.66 eV. Made ten times faster both ways, it raises the growth a few cycles later from 0.035 to 0.084, the most of 33 tried that pile up no residue. Over the last 20 of 200 more cycles the mean growth is 0.091 with that haste, and 0.035 without."}}, "rev-vdW-DF2, if every adsorbate crowds every other": {"50 to 200 °C": "no growth of Rh, with solid C favoured", "225 to 250 °C": "self-limited growth, with solid C favoured", "275 to 425 °C": "no growth of Rh, with solid RhO2 favoured", "450 °C": "self-limited growth", "475 to 650 °C": "unlimited growth, with solid C favoured"}}, "one_simulated_cycle": {"about": "Cycle 3 of rev-vdW-DF2's simulation at 300 °C, on each nm². Only the largest amounts are given.", "doses": [{"dose": "Rh(CH2CHCH2)3", "gases_given_off_less_taken_up": {"H2O(g)": 6.2, "H2(g)": 3.7, "Rh(CH2CHCH2)3(g)": -1.6, "CO2(g)": 1.4, "CO(g)": 1.1, "C2H2(g)": 0.037, "CH2CO(g)": 0.0075}, "left_after_its_purge": {"CCHC*": 3.8, "O*": 3.5, "C*": 0.15}}, {"dose": "O2", "gases_given_off_less_taken_up": {"O2(g)": -18, "CO2(g)": 12, "H2O(g)": 1.8, "H2(g)": 0.17}, "left_after_its_purge": {"O*": 14}}]}, "simulated_window_up_to_400_°C": {"rev-vdW-DF2": "175 to 400 °C", "r²SCAN+rVV10": "225 to 400 °C", "optB88-vdW": "200 to 300 °C", "RPBE": "225 to 375 °C", "agreement": "All have one, and share 225 to 300 °C.", "rev-vdW-DF2, if every adsorbate crowds every other": "none", "rev-vdW-DF2, if the steps whose tops weren't found have no barrier": "175 to 400 °C", "what the precursor's own deposition leaves of each window if its carbon can also become graphite with no barrier": {"rev-vdW-DF2": "none", "r²SCAN+rVV10": "none", "optB88-vdW": "none", "RPBE": "none"}, "caveat": "Within rev-vdW-DF2's window, a long dose of the precursor by itself favours solid C. It might go on decomposing on that solid, which the model can't show, so a real window may end far lower.", "solids_within_a_cycle": "At 300 °C rev-vdW-DF2 favours solid C after Rh(CH2CHCH2)3, by 1.15 eV an atom; and RhO2 after O2, by 0.40 eV an atom. The model keeps such atoms on top, for another dose to remove, so a real film may be less pure, or that solid.", "self-limited growth, without the window's other conditions": {"rev-vdW-DF2": "175 to 400 °C", "r²SCAN+rVV10": "175 to 400 °C", "optB88-vdW": "200 to 300 °C", "RPBE": "175 to 375 °C"}}}